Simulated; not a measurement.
{"material": "Mg₂La on ZnO(10-10)", "family": "contacts to zinc oxide and gallium oxide", "design": {"semiconductor": "ZnO", "face": "(10-10)", "contact": "Mg2La"}, "name": "Mg₂La on ZnO(10-10)", "semiconductor": "ZnO", "semiconductor_face": "(10-10)", "contact": "Mg2La", "contact_structure": "relaxed from COD 2206344", "contact_space_group": "Fd-3m", "spin": "none, so any magnetic order is left out", "terminating_element": null, "segregated_element": null, "method": "Periodic cells of alternating semiconductor and contact, each with two interfaces and its own orientation of the contact, which takes the strain. The learned potential PET-MAD chose each cell's endings and arrangement. Our DFT code then relaxed all but the semiconductor's middle in r²SCAN (PAW, 480 eV). A barrier joins r²SCAN's Fermi level to the bulk's HSE06 band edges through the electrostatic potential in that middle, with spin–orbit coupling in the valence edge. It and the interface energy are means of the cell's two interfaces. The interface energy is against the bulk semiconductor and the strained contact, whose strain energy is the learned potential's, at the chemical potentials given, which are in the middle of any range that is left free, and against the pure element for any added atoms. That with no reservoir has each cell at the potentials that favour it least, of those that the two crystals allow. A relaxation has settled once its forces are under 0.12 eV/Å and the next step promises under 0.03 eV, or once they are under 0.35 eV/Å and two steps have gained under 0.03 eV.", "check_against_measurements": {"summary": "This method failed its comparison with measurements on such contacts. Against published electron barriers of 28 contacts on ZnO and β-Ga₂O₃, it was 0.57 eV off (root mean square), and 0.28 eV too low on average. The difference between two contacts was 0.75 eV off, which is worse than the 0.25 eV of predicting none, as it makes barriers vary with the metal far more than measured ones do. Compounds and interface energies are unchecked. That comparison came before the search was made to favour stoichiometric faces, and a rerun of most of its cases was still worse than predicting none. The calculated gaps of ZnO and β-Ga₂O₃ are only 2.50 and 4.19 eV, against a measured 3.35 (as quoted in Allen's thesis, University of Canterbury, 2008) and 4.88 (as quoted by Mock et al., Physical Review B 96, 245205, 2017), so hole barriers are probably too low. So these values are this method's, and aren't known to be a real contact's.", "properties": {}}, "notes": ["every interface is clean and at 0 K; the search lets the outer 3 to 4 Å of each crystal mix, which for a reactive metal can take up most or all of the contact, as that may be only 11 Å thick", "the search is short and can miss the lowest arrangement, and the barriers have no image lowering or band bending", "the k-mesh is shifted to leave out the zone's centre, so states at a band's very edge aren't sampled; a negative barrier means that the Fermi level lies in the band, and its size is rough", "VASP supplied the band edges' small steps from the k-mesh to the true extrema, and the spin–orbit shift", "in choosing the cells, any more or less O than a stoichiometric face has was priced at whichever end of the semiconductor's range of chemical potentials favours it least"], "caution": "Some of these results are doubtful; see the notes after them.", "electron_barrier_eV": -0.34, "hole_barrier_eV": 2.84, "hse06_band_gap_eV": 2.5, "interface_energy_J_per_m2": -6.85, "interface_energy_with_no_reservoir_J_per_m2": -3.72, "values_are": "means over the cells", "cells_without_a_result": 0, "barrier_standard_error_eV": 0.27, "barrier_standard_error_is": "from the 0.27 eV by which such a contact's cells usually scatter", "chemical_potentials_against_the_elements_eV": {"Zn": -1.64, "O": -1.64, "Mg": -0.12, "La": -0.23}, "cells": [{"contact_face": "(111)", "contact_strains_percent": [4.2, -2.9], "area_angstrom2": 33.8, "formula": "La5Mg11O38Zn30", "electron_barrier_eV": -0.34, "hole_barrier_eV": 2.84, "interface_energy_J_per_m2": -6.85, "rough_electron_barriers_at_the_semiconductors_upper_and_lower_faces_from_the_field_in_its_middle_eV": [-0.43, -0.24], "k_mesh": [6, 6, 1], "largest_force_eV_per_angstrom": 0.073, "relaxation_settled": true, "thickest_mixed_layer_angstrom": 2.4, "contact_atoms": 16, "contact_atoms_over_3.6_angstrom_from_the_semiconductors": 4, "structure_from_the_learned_potential": {"lattice_angstrom": [[3.239, 5.226, 0.0], [-3.239, 5.226, 0.0], [-0.252, 4.166, 34.441]], "species": ["La", "Mg", "La", "O", "O", "Mg", "O", "O", "Mg", "Mg", "O", "O", "Zn", "Zn", "O", "O", "Zn", "Zn", "O", "O", "Zn", "Zn", "O", "O", "Zn", "Zn", "Zn", "O", "Zn", "O", "Zn", "O", "Zn", "O", "Zn", "O", "Zn", "O", "Zn", "O", "Zn", "O", "Zn", "O", "Zn", "O", "Zn", "O", "Zn", "O", "Zn", "O", "Zn", "O", "Zn", "O", "Zn", "O", "Zn", "Zn", "O", "O", "Zn", "Zn", "O", "O", "O", "Zn", "Zn", "O", "Mg", "O", "O", "La", "O", "Mg", "Mg", "O", "La", "Mg", "La", "Mg", "Mg", "Mg"], "cartesian_positions_angstrom": [[-0.002, 1.821, -15.565], [-0.001, 8.652, -15.001], [-0.002, 5.225, -13.782], [0.002, 2.933, -13.3], [-0.001, 8.209, -13.031], [0.0, 10.178, -12.753], [1.6, 5.712, -12.123], [-1.598, 5.712, -12.125], [1.673, 7.679, -12.133], [-1.671, 7.679, -12.131], [-1.605, 3.145, -10.316], [1.602, 3.146, -10.315], [-1.584, 5.117, -10.188], [1.58, 5.118, -10.188], [-0.002, 0.542, -9.362], [-0.002, 5.807, -9.316], [-0.002, 7.789, -9.328], [-0.002, 2.523, -9.303], [-0.0, 8.435, -7.494], [-0.0, 3.208, -7.488], [-0.001, 10.41, -7.433], [-0.001, 5.185, -7.41], [1.623, 5.836, -6.544], [-1.625, 5.836, -6.544], [-1.617, 7.814, -6.524], [1.616, 7.814, -6.524], [1.62, 5.226, -4.643], [1.62, 3.246, -4.689], [-1.621, 5.226, -4.644], [-1.619, 3.246, -4.689], [0.0, 2.62, -3.74], [0.0, 0.64, -3.74], [0.0, 7.846, -3.74], [0.0, 5.866, -3.74], [0.0, 0.008, -1.87], [0.0, 8.479, -1.87], [0.0, 5.233, -1.87], [0.0, 3.253, -1.87], [1.619, 2.62, -0.935], [-1.619, 5.866, -0.935], [-1.619, 2.62, -0.935], [1.619, 5.866, -0.935], [-1.619, 5.233, 0.935], [-1.619, 3.253, 0.935], [1.619, 5.233, 0.935], [1.619, 3.253, 0.935], [0.0, 7.846, 1.87], [0.0, 5.866, 1.87], [0.0, 2.62, 1.87], [0.0, 0.64, 1.87], [0.0, 5.233, 3.74], [0.0, 3.253, 3.74], [0.0, 0.008, 3.74], [0.0, 8.479, 3.74], [-1.621, 2.61, 4.638], [1.619, 5.856, 4.699], [1.622, 2.612, 4.63], [-1.622, 5.858, 4.695], [-1.627, 5.185, 6.517], [1.608, 5.21, 6.534], [1.645, 3.232, 6.531], [-1.616, 3.207, 6.553], [0.036, 2.566, 7.384], [-0.006, 7.804, 7.442], [-0.002, 0.581, 7.515], [-0.021, 5.826, 7.5], [0.054, 3.173, 9.274], [0.036, 10.355, 9.323], [-0.097, 5.154, 9.311], [0.075, 8.357, 9.394], [1.729, 7.596, 10.051], [1.568, 5.638, 10.291], [-1.656, 5.634, 10.467], [1.615, 2.797, 10.963], [-0.917, 2.66, 11.99], [-1.771, 4.554, 12.138], [1.685, 5.884, 12.308], [-0.455, 9.458, 12.497], [-0.119, 2.882, 14.359], [-0.215, 9.519, 14.529], [-0.268, 5.814, 15.479], [-1.926, 3.318, 17.193], [-0.247, 0.696, 17.097], [1.47, 3.342, 17.249]]}, "structure_relaxed_in_r2scan": {"lattice_angstrom": [[3.239, 5.226, 0.0], [-3.239, 5.226, 0.0], [-0.434, 4.322, 34.673]], "species": ["La", "Mg", "La", "O", "O", "Mg", "O", "O", "Mg", "Mg", "O", "O", "Zn", "Zn", "O", "O", "Zn", "Zn", "O", "O", "Zn", "Zn", "O", "O", "Zn", "Zn", "Zn", "O", "Zn", "O", "Zn", "O", "Zn", "O", "Zn", "O", "Zn", "O", "Zn", "O", "Zn", "O", "Zn", "O", "Zn", "O", "Zn", "O", "Zn", "O", "Zn", "O", "Zn", "O", "Zn", "O", "Zn", "O", "Zn", "Zn", "O", "O", "Zn", "Zn", "O", "O", "O", "Zn", "Zn", "O", "Mg", "O", "O", "La", "O", "Mg", "Mg", "O", "La", "Mg", "La", "Mg", "Mg", "Mg"], "cartesian_positions_angstrom": [[-0.01, 1.928, -15.672], [-0.005, 8.654, -15.012], [-0.001, 5.303, -13.828], [-0.001, 2.975, -13.321], [-0.002, 8.317, -13.007], [-0.001, 10.283, -12.817], [1.599, 5.786, -12.137], [-1.6, 5.785, -12.138], [1.668, 7.76, -12.156], [-1.672, 7.76, -12.155], [-1.595, 3.2, -10.312], [1.593, 3.2, -10.312], [-1.578, 5.179, -10.233], [1.576, 5.179, -10.233], [-0.001, 0.582, -9.366], [-0.001, 5.858, -9.314], [-0.001, 7.844, -9.35], [-0.001, 2.568, -9.311], [-0.0, 8.463, -7.491], [-0.001, 3.235, -7.476], [-0.0, 10.441, -7.463], [-0.001, 5.216, -7.438], [1.624, 5.855, -6.542], [-1.625, 5.855, -6.542], [-1.615, 7.834, -6.532], [1.614, 7.834, -6.532], [1.621, 5.231, -4.66], [1.62, 3.251, -4.678], [-1.62, 5.231, -4.66], [-1.62, 3.251, -4.678], [0.0, 2.62, -3.74], [0.0, 0.64, -3.74], [0.0, 7.846, -3.74], [0.0, 5.866, -3.74], [0.0, 0.008, -1.87], [0.0, 8.479, -1.87], [0.0, 5.233, -1.87], [0.0, 3.253, -1.87], [1.619, 2.62, -0.935], [-1.619, 5.866, -0.935], [-1.619, 2.62, -0.935], [1.619, 5.866, -0.935], [-1.619, 5.233, 0.935], [-1.619, 3.253, 0.935], [1.619, 5.233, 0.935], [1.619, 3.253, 0.935], [0.0, 7.846, 1.87], [0.0, 5.866, 1.87], [0.0, 2.62, 1.87], [0.0, 0.64, 1.87], [0.0, 5.233, 3.74], [0.0, 3.253, 3.74], [0.0, 0.008, 3.74], [0.0, 8.479, 3.74], [-1.622, 2.616, 4.662], [1.619, 5.863, 4.686], [1.622, 2.615, 4.65], [-1.621, 5.861, 4.684], [-1.628, 5.198, 6.525], [1.609, 5.234, 6.543], [1.643, 3.254, 6.525], [-1.615, 3.219, 6.556], [0.044, 2.588, 7.421], [-0.015, 7.835, 7.476], [0.002, 0.602, 7.504], [-0.024, 5.855, 7.478], [0.063, 3.219, 9.283], [0.014, 10.392, 9.347], [-0.085, 5.202, 9.315], [0.056, 8.394, 9.398], [1.728, 7.7, 10.094], [1.565, 5.745, 10.258], [-1.651, 5.643, 10.448], [1.62, 2.786, 11.009], [-0.91, 2.706, 12.023], [-1.755, 4.661, 12.197], [1.618, 5.9, 12.263], [-0.457, 9.51, 12.454], [-0.34, 2.733, 14.408], [-0.413, 9.582, 14.508], [-0.42, 6.098, 15.352], [-2.071, 3.532, 17.27], [-0.424, 0.839, 17.384], [1.235, 3.548, 17.319]]}}], "notes_on_the_results": {"notes": ["in cell 1 one or more of the contact's atoms have at least four O neighbours, as in their oxide, which the mixed layer's thickness can miss; the barrier is that of this reacted interface", "in cell 1 the two interfaces together hold much more O than the semiconductor's formula gives, as the search could add and remove atoms; a real contact with less O to draw on could have another barrier", "at electron barriers under 0.37 eV the Fermi level is inside r²SCAN's own conduction band, whose electrons may hold the barrier up", "in its cell the two crystals have mixed, so the interface isn't abrupt: the barrier there is that of the mixed layer found, and not of the contact's own crystal and face, and the interface energy includes the heat of that reaction, as far as this thin cell and short search let it go", "the search could add or remove atoms at the chemical potentials given, as if from a reservoir, and the interface energy includes what that gained; had the two crystals been their only source, with pure elements left over, the same cells would give −3.72 J/m², or less if those elements reacted in turn"]}, "run_times": ["structure search with the learned potential PET-MAD (84 atoms): 519 s on 16 vCPUs (AMD EPYC).", "r²SCAN relaxation in our DFT code (84 atoms): 76 s on 16 vCPUs (AMD EPYC).", "r²SCAN single point in our DFT code (84 atoms): 167 s on 16 vCPUs (AMD EPYC)."]}